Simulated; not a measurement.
{"formula": "CaPb2UO6", "space_group": "P2_1/c", "property": "electronic permittivity and Born charges", "method": {"name": "HSE06 perturbation theory, with the ions held, on the structure from r²SCAN", "program": "dft", "known_error": "In our tests of HSE06 on 19 crystals without moments, the electronic permittivity was typically 2% from the measured one, and at worst 35% too low, but no tested crystal had Pa or a heavier actinide."}, "notes": ["The indices and the reflectance, at normal incidence, hold well below the gap and above the vibrations, and the polarisability is by Clausius and Mossotti's relation. A single permittivity is a mean over directions, and the single index and the reflectance follow from the mean electronic permittivity. The principal indices are listed lowest first, and the birefringence is their spread.", "Tensors have x along a and y in the plane of a and b, and a Born tensor is that of the atom at its site's listed position, with a row for each direction of the field. An element's sites are numbered in the structure's order.", "The structure's stability wasn't tested in HSE06.", "The values leave out spin–orbit coupling.", "The remaining notes are on the crystal's structure and ground state.", "Where empty 5f levels set the gap, that in r²SCAN can be far narrower than a hybrid functional's, and we haven't tested it against measurement.", "With spin–orbit coupling a gap in r²SCAN is usually too narrow, so it needn't be nearer the real one than the gap without."], "caution": "Some of these results are doubtful; see the notes after them.", "values": {"electronic_permittivity": 4.79, "refractive_index": 2.19, "principal_refractive_indices": [2.148, 2.16, 2.256], "birefringence": 0.109, "reflectance_below_the_gap": 0.139, "electronic_polarisability_Å3_per_formula_unit": 21.0, "electronic_permittivity_tensor": [[5.09, 0, -0.03], [0, 4.61, 0], [-0.03, 0, 4.67]], "born_charges_e": [{"site": "Ca", "mean": 2.9, "tensor": [[2.71, 0.26, -0.04], [-0.16, 3.15, 0.25], [0.28, 0.18, 2.83]]}, {"site": "Pb", "mean": 3.31, "tensor": [[3.59, 0.38, 0.16], [0.17, 3.03, 0.1], [-0.07, 0.29, 3.3]]}, {"site": "U", "mean": 5.57, "tensor": [[6.41, 0.36, -0.46], [1.08, 5.3, -0.41], [0.06, 0.17, 5.0]]}, {"site": "O1", "mean": -2.57, "tensor": [[-3.47, 0.74, -0.28], [0.4, -1.93, -0.07], [-0.01, 0.01, -2.29]]}, {"site": "O2", "mean": -2.4, "tensor": [[-2.19, -0.81, -0.37], [-0.88, -3.21, -0.49], [-0.38, -0.67, -1.79]]}, {"site": "O3", "mean": -2.58, "tensor": [[-2.49, 0.35, 0.74], [0.53, -2.11, 0.52], [0.28, 0.6, -3.13]]}]}, "structure": {"cell": {"a": 5.872, "b": 6.17, "c": 10.459, "beta": 123.87}, "sites": [["Ca", "2a", 0, 0, 0], ["Pb", "4e", 0.2437, 0.0493, 0.731], ["U", "2d", 0.5, 0, 0.5], ["O", "4e", 0.1674, 0.1692, 0.4771], ["O", "4e", 0.279, 0.727, 0.4518], ["O", "4e", 0.355, 0.0441, 0.2601]], "relaxed_in": "r²SCAN", "starting_structure": "a calculated one from the Materials Project"}, "ground_state": {"method": "r²SCAN", "program": "dft", "energy_above_hull_meV_per_atom": 61, "magnetic_order": "none"}, "notes_on_the_results": {"notes": ["The field's k-mesh was a little too coarse. So HSE06's response is corrected by two thirds of the change that r²SCAN shows from that mesh to a converged one, since HSE06's electronic permittivity changed by about that share in our tests. Uncorrected, the mean electronic permittivity is 4.77."]}, "run_times": {"this_property": ["HSE06 single point (20 atoms, 18 k-points): 1.9 min on 16 vCPUs (AMD EPYC).", "HSE06 DFPT permittivity and Born charges with their ground state (20 atoms, 18 k-points): 19 min on 16 vCPUs (Intel Xeon).", "r²SCAN DFPT permittivity and Born charges with their ground state (20 atoms, 18 k-points): 80 s on 16 vCPUs (Intel Xeon).", "r²SCAN DFPT permittivity and Born charges with their ground state (20 atoms, 60 k-points, 144-point k-mesh for the field's response in a reduced basis): 1.9 min on one H100 GPU.", "Together these used 5.9 vCPU-hours and 1.9 min of an H100."]}}